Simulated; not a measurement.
{"formula": "CaSc2TiO6", "space_group": "R3", "property": "Seebeck coefficient against doping and temperature", "of": {"carriers": "electrons"}, "method": {"name": "Boltzmann equation at a constant relaxation time, on HSE06's bands with spin–orbit coupling, as our own script fitted them to its levels and r²SCAN's", "program": "The DFT code and BoltzTraP2 26.3.1", "known_error": "In our only tests with gaps over 1 eV in r²SCAN, on three oxides and TiCoSb, whose gaps reach 2.2 eV, it fell short of all 14 measured coefficients, typically by a third."}, "notes": ["BoltzTraP2 interpolated the bands from 149 k-points that symmetry leaves distinct, and misses further points near the edges by about 1 meV.", "Each mass is that of one parabolic band with as many electrons and the same conductivity or Seebeck coefficient.", "The values without an axis are for grains of all orientations side by side.", "While one sign of carrier conducts, the coefficient depends on how the relaxation time changes with energy, and not on its length. The second set of values has scattering in proportion to the density of states, which in doped crystals missed measurements by more, nearly always falling short, and sometimes had the wrong sign.", "Doping only moves the Fermi level in the static crystal's bands, which is crude at 10²¹ per cm³. Phonon drag and polarons are left out, and whether the crystal can be so doped or so heated isn't calculated.", "The remaining notes are on the crystal's structure and ground state.", "In a wide-gap oxide of Ti, V, Nb, Ta, Mo or W, the gap in r²SCAN is typically 0 to 15% below the measured edge of absorption, by our tests."], "caution": "Some of these results are doubtful; see the notes after them.", "values": {"net_doping_per_cm3": [1e+18, 1e+19, 1e+20, 1e+21], "seebeck_coefficient_microvolt_per_K": {"300 K": [-845, -647, -448, -252], "600 K": [-891, -693, -494, -295], "900 K": [-908, -710, -511, -311]}, "seebeck_coefficient_with_scattering_by_density_of_states_microvolt_per_K": {"300 K": [-813, -615, -418, -233], "600 K": [-893, -694, -496, -299], "900 K": [-913, -714, -516, -316]}, "seebeck_coefficient_by_axis_microvolt_per_K": {"a": {"300 K": [-838, -639, -441, -244], "600 K": [-885, -686, -488, -289], "900 K": [-902, -704, -505, -306]}, "c": {"300 K": [-863, -665, -466, -269], "600 K": [-905, -706, -508, -309], "900 K": [-919, -720, -522, -322]}}, "conductivity_over_relaxation_time_1e18_per_ohm_m_s": {"300 K": [0.003, 0.03, 0.3, 2.9], "600 K": [0.0023, 0.023, 0.23, 2.3], "900 K": [0.0019, 0.019, 0.19, 1.9]}, "conductivity_over_relaxation_time_by_axis_1e18_per_ohm_m_s": {"a": {"300 K": [0.0032, 0.032, 0.32, 3.0], "600 K": [0.0023, 0.023, 0.23, 2.3], "900 K": [0.0019, 0.019, 0.19, 1.8]}, "c": {"300 K": [0.0026, 0.026, 0.26, 2.6], "600 K": [0.0023, 0.023, 0.23, 2.3], "900 K": [0.002, 0.02, 0.2, 2.0]}}, "fermi_level_above_the_conduction_band_bottom_eV": {"300 K": [-0.2, -0.14, -0.08, -0.01], "600 K": [-0.44, -0.32, -0.2, -0.08], "900 K": [-0.7, -0.52, -0.34, -0.16]}, "conductivity_mass_in_electron_masses": {"300 K": [9.4, 9.4, 9.5, 9.8], "600 K": [12, 12, 12, 12], "900 K": [15, 15, 15, 15]}, "seebeck_mass_in_electron_masses": {"300 K": [15, 15, 15, 15], "600 K": [11, 11, 11, 11], "900 K": [8.2, 8.2, 8.2, 8.0]}, "highest_power_factor_over_relaxation_time_1e10_W_per_m_K2_s": {"300 K": 18, "600 K": 20, "900 K": 18}, "doping_at_that_power_factor_per_cm3": {"300 K": 1e+21, "600 K": 1e+21, "900 K": 1e+21}, "seebeck_coefficient_at_that_power_factor_microvolt_per_K": {"300 K": -252, "600 K": -295, "900 K": -311}, "gap_of_these_bands_eV": 5.2}, "structure": {"cell": {"a": 5.356, "c": 14.302}, "sites": [["Ca", "3a", 0, 0, 0], ["Sc", "3a", 0, 0, 0.2195], ["Sc", "3a", 0, 0, 0.7236], ["Ti", "3a", 0, 0, 0.5177], ["O", "9b", 0.0182, 0.3345, 0.1246], ["O", "9b", 0.0786, 0.7088, 0.2828]], "relaxed_in": "r²SCAN", "starting_structure": "a calculated one from the Alexandria database"}, "ground_state": {"method": "r²SCAN", "program": "dft", "energy_above_hull_meV_per_atom": 74, "magnetic_order": "none"}, "notes_on_the_results": {"notes": ["The electrons are so heavy that they may hop rather than move in bands, which the calculation assumes.", "The bands are r²SCAN's, corrected by a fit to HSE06's own levels at 44 k-points. Near the edges the fit misses a point that is left out of it by about 6 meV, on average.", "The bands have a gap of 5.20 eV, against a gap of 3.91 eV in r²SCAN with spin–orbit coupling.", "Within 0.3 eV of their bottom, the conduction bands have minima at a point near k = (0.21, 0.4, 0.1) (6 valleys), at a point near k = (0.36, 0.14, 0.5) (6 valleys, in one spin–orbit branch, 0.08 eV higher), at the zone-boundary point k = (0.5, 0, 0.5) (3 valleys, in one spin–orbit branch, 0.10 eV higher), at a point near k = (0.48, −0.31, 0.36) (6 valleys, in one spin–orbit branch, 0.28 eV higher) and further off at other points. Here k is in the reciprocal axes of the conventional cell. Valleys with a barrier of under 15 meV between them count as one. Where the coupling parts the spins, a valley that is named for a point may lie beside it.", "The highest power factor is sought among the dopings of 10¹⁷ to 10²¹ per cm³ that give the coefficient the carriers' own sign, and leave the Fermi level within 0.5 eV of the gap. At 300, 600 and 900 K it is still rising at one of those limits."]}, "run_times": {"this_property": ["r²SCAN+SOC single point with band energies, 4 runs (10 atoms, 98 k-points): from 9 s (bands at 10 k-points) to 39 s (bands at 105 k-points) on 16 vCPUs (Intel Xeon), summing to 85 s.", "Gaussian-process model of a hybrid's correction to the bands, 3 runs: 1 to 2 s each on 4 vCPUs (AMD EPYC), summing to 5 s.", "HSE06+SOC single point with band energies, 2 runs (10 atoms, 50 k-points, light settings): 96 s (bands at 15 k-points) and 3.4 min (bands at 19 k-points) on 16 vCPUs (Intel Xeon).", "BoltzTraP2, band interpolation and Boltzmann transport (10 atoms, 20 bands, 149 irreducible k-points): 10 s on 4 vCPUs (AMD EPYC).", "BoltzTraP2, band interpolation and search for valleys (10 atoms, 20 bands, 149 irreducible k-points): 3 s on 4 vCPUs (AMD EPYC).", "Together these used 1.7 vCPU-hours."]}}